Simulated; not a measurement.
{"formula": "Tl3UF7", "space_group": "Cm", "property": "effective masses", "method": {"name": "r²SCAN+U without spin–orbit coupling or phonons, as the bare bands' conductivity masses, averaged over each edge's carriers at 300 K", "program": "The DFT code and BoltzTraP2 26.3.1"}, "notes": ["A carrier's mass is the harmonic mean over directions.", "The distance to the next band is the least at one k-point, among the states within 0.1 eV of the edge.", "The masses are averaged over magnetic domains.", "A density-of-states mass is that of one band with both spins which would hold as many carriers.", "The moments are held in their order, which a real crystal may have lost at 300 K. Another order, even of nearly the same energy, can halve or double a heavy mass.", "Values are capped at 50 mₑ. A heavier mass is only rough, and the interpolation's noise can make it far too light.", "These masses can depend strongly on the U, and with the same U two codes differed by a quarter in one of our tests. Real carriers in such a crystal may hop as small polarons, which are left out.", "In reality an actinide's 5f bands are much changed by spin–orbit coupling and by correlation, which are left out, so the figures for any edge that is made of them are only a rough guide.", "Coordinates of k are in the reciprocal axes of the conventional cell.", "The remaining notes are on the crystal's structure and ground state.", "The ground state's moments on uranium are the spins alone, without the orbital moments that spin–orbit coupling brings. The real moments on uranium, and their order, may be quite different, or they may vanish.", "In our tests on UO₂, CeO₂ and CeF₃, the gap in r²SCAN+U was about 1 to 3 eV too narrow (against the measured gaps in Chen and Kaltsoyannis, J. Phys. Chem. C 126, 11426, 2022; Lukens et al., Chemical Science, 2023; and Itoh et al., Journal of Luminescence, 2009).", "With spin–orbit coupling a gap in r²SCAN+U is usually too narrow, so it needn't be nearer the real one than the gap without.", "r²SCAN+U can choose the wrong magnetic order, or give one to a crystal that really has none."], "caution": "Some of these results are doubtful; see the notes after them.", "values": {"electron_mass_mₑ": "over 50", "electron_masses_by_direction_mₑ": {"at 5° from c": "over 50", "along b": "over 50", "at 5° from the normal to the bc plane": "over 50"}, "electron_density_of_states_mass_mₑ": 22, "effective_density_of_conduction_states_at_300_K_per_cm3": 2.6e+21, "conduction_bottom_at": "Γ", "distance_to_the_next_conduction_band_of_its_spin_eV": 0.06, "distance_to_the_conduction_bottom_of_the_other_spin_eV": 0.36, "hole_mass_mₑ": "over 50", "hole_masses_by_direction_mₑ": {"at 5° from c": 46, "along b": "over 50", "at 5° from the normal to the bc plane": "over 50"}, "hole_density_of_states_mass_mₑ": 15, "effective_density_of_valence_states_at_300_K_per_cm3": 1.4e+21, "valence_top_at": "zone-boundary point k = (0.5, 0.5, 0)", "distance_to_the_next_valence_band_of_its_spin_eV": 0.1, "distance_to_the_valence_top_of_the_other_spin_eV": 2.03}, "structure": {"cell": {"a": 8.475, "b": 8.52, "c": 7.043, "beta": 117.89}, "sites": [["Tl", "2a", 0, 0, 0], ["Tl", "4b", 0.0129, 0.2447, 0.4789], ["U", "2a", 0.4629, 0, 0.9444], ["F", "2a", 0.1493, 0, 0.7623], ["F", "2a", 0.3701, 0, 0.1911], ["F", "2a", 0.6008, 0, 0.7414], ["F", "4b", 0.152, 0.3262, 0.1648], ["F", "4b", 0.3724, 0.2294, 0.7565]], "relaxed_in": "r²SCAN+U (U = 1 eV on uranium)", "starting_structure": "a calculated one from the Alexandria database"}, "ground_state": {"method": "r²SCAN+U", "program": "dft", "energy_above_hull_meV_per_atom": 20, "magnetic_order": "ferromagnetic", "kind_of_order_is_decided_in_this_method": false}, "notes_on_the_results": {"notes": ["Electrons, whose edge lies at Γ: 380 mₑ at 5° from c, 490 along b and 600 at 5° from the normal to the bc plane, with a harmonic mean of 470. Their density-of-states mass, that of one band with both spins which would hold as many carriers as all their valleys do, is 22.1 mₑ. At the edge's own wavevector, the next band of its spin lies 0.08 eV higher. Among the states within 0.1 eV of the edge, that vertical distance falls to about 0.06 eV. The other spin's edge lies about 0.36 eV higher.", "Holes, whose edge lies at the zone-boundary point k = (0.5, 0.5, 0): 46.0 mₑ at 5° from c, 130 along b and 150 at 5° from the normal to the bc plane, with a harmonic mean of 83. Their density-of-states mass, that of one band with both spins which would hold as many carriers as all their valleys do, is 14.8 mₑ. At the edge's own wavevector, the next band of its spin lies 0.14 eV lower. Among the states within 0.1 eV of the edge, that vertical distance falls to about 0.10 eV. The other spin's edge lies about 2.03 eV lower.", "HSE06 puts the conduction bottom at zone-boundary point k = (1, 0, −0.5), so the electrons' masses may differ from these.", "The remaining notes are on the crystal's structure and ground state.", "The magnetic order is undecided, since the lowest states are too close to rank with confidence.", "An order of the f orbitals strains the crystal by up to 0.9% and shifts atoms by up to 0.09 Å, which is averaged out in the structure that is given."], "on_the_method": {"known_error": "We have no test on magnets or on bands as narrow as its electrons' and holes', whose masses depend strongly on the functional and the U, and whose real carriers often hop as small polarons."}}, "run_times": {"this_property": ["r²SCAN+U single point with band energies, 4 runs (11 atoms, 210 k-points, spin-polarised): from 66 s (bands at 102 k-points) to 3.6 min (bands at 320 k-points) on 16 vCPUs, summing to 7.8 min.", "BoltzTraP2, band interpolation and Boltzmann transport (11 atoms, 6 bands, 185 irreducible k-points): 5 s on 4 vCPUs (AMD EPYC).", "Together these used 2.1 vCPU-hours."]}}